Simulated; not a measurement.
{"formula": "Cu2MoS4", "space_group": "P-42m", "property": "large polarons", "method": {"name": "r²SCAN+rVV10, by Fröhlich's model and Feynman's solution of it, from the band masses, the Born charges and the vibrations at Γ, with the response to a field in r²SCAN", "program": "dft", "known_error": "In our tests on six simple semiconductors and halides, the electrons' coupling lay within 20% of the value that follows from measurements in five (listed by Devreese, arXiv:cond-mat/0004497) and was half of it in CuCl (whose measured phonon we took from memory), and holes, edges of d or f bands and compounds of Pb, Bi or Po weren't tested."}, "notes": ["Masses are in electron masses, at the polar phonons' energy from each band edge, and α is the Fröhlich coupling. The model leaves out short-range forces, which can trap a carrier whatever its α.", "The remaining notes are on the crystal's structure and ground state.", "r²SCAN+rVV10 puts Cu's and Ag's filled d levels too high, so such a compound's gap is typically 0.6 to 1.1 eV too narrow, and can close."], "caution": "Some of these results are doubtful; see the notes after them.", "values": {"electron_frohlich_coupling": 0.175, "electron_polaron_binding_meV": 8.0, "electron_polaron_mass_m_e": 1.2, "hole_frohlich_coupling": 0.167, "hole_polaron_binding_meV": 7.6, "hole_polaron_mass_m_e": 1.1, "mean_longitudinal_polar_phonon_meV": 45}, "structure": {"cell": {"a": 5.36, "c": 5.166}, "sites": [["Cu", "2e", 0.5, 0, 0], ["Mo", "1a", 0, 0, 0], ["S", "4n", 0.2404, 0.2404, 0.2494]], "relaxed_in": "r²SCAN+rVV10", "starting_structure": "a calculated one from the Alexandria database"}, "ground_state": {"method": "r²SCAN+rVV10", "program": "dft", "energy_above_hull_meV_per_atom": 75, "magnetic_order": "none"}, "notes_on_the_results": {"notes": ["ε∞ is 6.38 and ε₀ is 6.77, and 1/ε∞ − 1/ε₀, as a mean over directions, is 0.00911. The longitudinal polar modes that screen most lie between 15 and 58 meV. One mean stands for them only roughly.", "Electrons, at X: the conductivity mass is 1.2, and α uses ⟨√m⟩² = 1.2. Summed over the polar modes, α is 0.18, and with a mean phonon of 46 meV the length √(ħ/2mω) is 8.3 Å. The polaron is bound by 8.0 meV, and its mass is 1.2. Another valley at Γ, 0.11 eV further from the gap, is left out.", "Holes, at A: the conductivity mass is 1.1, and α uses ⟨√m⟩² = 1.1, over 2 bands. Summed over the polar modes, α is 0.17, and with a mean phonon of 46 meV the length √(ħ/2mω) is 8.8 Å. The polaron is bound by 7.6 meV, and its mass is 1.1. By direction and band, the masses run from about 0.71 to 2.4 or more, so one mass stands for them only roughly.", "With so narrow a calculated gap, ε∞ and a light band's mass can be far off, and the polarons' values with them.", "The remaining notes are on the crystal's structure and ground state.", "Another structure of this formula, one built by analogy with a form of Cu₂WS₄, in space group I-42m, lies 7 meV per atom below the crystal."]}, "run_times": {"this_property": ["r²SCAN+rVV10 finite-difference Γ-point phonons with their ground state (7 atoms, 96 k-points): 15 s on 16 vCPUs (AMD EPYC).", "r²SCAN DFPT permittivity and Born charges with their ground state (7 atoms, 96 k-points, further k-points of its own for the field's response): 29 s on 4 vCPUs (AMD EPYC).", "r²SCAN+rVV10 single point with band energies, 5 runs (7 atoms, 54 k-points): from 5 s to 13 s (both of those: bands at 12 k-points) on 4 vCPUs, summing to 45 s.", "Together these used 8.9 vCPU-minutes."]}}